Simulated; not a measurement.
{"formula": "Cs2LiCoO4", "space_group": "Fddd", "property": "Bader charges", "method": {"name": "r²SCAN+U (U = 2.3 eV on Co), with Bader's analysis of the density", "program": "our DFT code", "known_error": "In our tests on over 100 crystals, our DFT code's and VASP's mean charges of an element differed by 0.01 e in the median, and by about 0.3 e at most, in perchlorates, where our DFT code's match a calculation with all the electrons."}, "notes": ["A Bader charge is not an oxidation state: in a salt it's usually smaller, and in an alloy it also counts how the atoms share the space.", "Our own script averages the atoms' charges, and gives any maximum of the density on a bond between two like atoms of a non-metal or metalloid to those atoms.", "The remaining notes are on the crystal's structure and ground state.", "In our tests on oxides, the gap in r²SCAN with a U missed measured ones by 0.5 eV on average, and was about as often too wide as too narrow.", "r²SCAN+U can choose the wrong magnetic order, or give one to a crystal that really has none."], "values": {"mean_charges_e": {"Cs": 0.88, "Li": 0.88, "Co": 1.66, "O": -1.07}, "mean_basin_volumes_Å3": {"Cs": 35.3, "Li": 2.8, "Co": 9.1, "O": 18.6}}, "structure": {"origin_choice": 2, "cell": {"a": 4.943, "b": 12.349, "c": 20.612}, "sites": [["Cs", "16g", 0.125, 0.125, 0.2989], ["Li", "8a", 0.125, 0.125, 0.125], ["Co", "8b", 0.125, 0.125, 0.625], ["O", "32h", 0.0999, 0.2888, 0.8364]], "relaxed_in": "r²SCAN+U (U = 2.3 eV on Co)", "starting_structure": "a calculated one from the Alexandria database"}, "ground_state": {"method": "r²SCAN+U", "program": "our DFT code", "energy_above_hull_meV_per_atom": 85, "magnetic_order": "antiferromagnetic"}, "run_times": {"this_property": ["Our DFT code, r²SCAN+U single point with Bader charges (32 atoms, 72 k-points, spin-polarised): 77 s on 16 vCPUs (Intel Xeon)."]}}